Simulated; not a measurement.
{"reaction": "Ge2H6 + NH3 → GeH3(NH2) + GeH4", "what": "Exchange of GeH3 in digermane with NH3, in the gas", "ligands": {"GeH3": "germyl", "NH2": "amido"}, "about": "Each species is calculated as one uncharged molecule in vacuum, in its lowest form found, whatever its form in a real solid, liquid or vapour. Molecules are chosen to fill series, and some have never been made.", "series": ["Exchange of GeH3 in GeH3(GeH3) with a co-reactant, in the gas"], "method": {"program": "The DFT code, in Gaussian basis sets, with all electrons and scalar relativity (X2C).", "structures": "Shapes, conformers and spins were searched with the learned potential OrbMol-v2. The lowest few of each spin were then relaxed in PBE0-D3(BJ), which also gave the harmonic vibrations. That used x2c-TZVPPall on C and H, and the energies' basis on other atoms.", "energies": "Single points on those structures, each with a search for lower electronic states, in x2c-TZVPPall (quadruple zeta from K on) with added diffuse functions, and with no counterpoise correction. Open shells are unrestricted, and so is a singlet where that lowers it. Each species has the spin that is lowest in ωB97M-V, which is the main method. ωB97M(2) is a double hybrid.", "CCSD(T)": "On restricted Hartree–Fock orbitals, in x2c-TZVPPall, plus MP2's change on going to x2c-QZVPPall with added diffuse functions. Hf to Hg instead have cc-pwCVTZ-PP and cc-pwCVQZ-PP, with core potentials. The valence is correlated, with any shells just under it, and the rest is frozen. It isn't extrapolated to a complete basis.", "thermal_terms": "An ideal gas at 1 bar, of rigid rotors with PBE0-D3(BJ)'s unscaled harmonic vibrations. The entropy of modes under about 100 cm⁻¹ is damped by Grimme's formula. Only one conformer counts, so entropies and free energies of floppy molecules are rough. All the methods share these terms, and the spin–orbit shift.", "charges_and_bond_orders": "Intrinsic charges and spin populations come from the DFT code's own form of intrinsic atomic orbitals, and bond orders are Wiberg–Mayer indices in similar orbitals.", "spin_orbit_coupling": "Only degenerate radicals' first-order lowering is counted, from their PBE0 orbitals, or for a free atom from the DFT code's built-in PBE atom."}, "check_against_measurements": "This reaction counts as unchecked, as the check had too few cases like it. On 30 measured exchange enthalpies (nearly all the mean, per ligand, of replacing all of a centre's halides, methyls or hydrides with HF or water), ωB97M-V is off by a mean of 5 kJ/mol (11%), and passes the marks that were set beforehand.", "check_of_the_search": "Of 139 random reactions that were searched again, with 2.5 times the effort and other random starts, 0 of 263 species and 2 of 32 saddles came out over 4 kJ/mol lower. The largest fall in a barrier was 41 kJ/mol (13%). The reaction enthalpies moved by a mean of 0.1 kJ/mol (0.04%). That leaves out 1 whose repeat hadn't ended.", "products_less_reactants": {"enthalpy_at_298_K_kJ_per_mol": {"ωB97M-V": 32.4, "PBE0-D3(BJ)": 40.3, "r²SCAN-D4": 35.6, "ωB97M(2)": 31.8, "CCSD(T)": 33.5}, "agreement": "The 5 values agree on its sign. They span 9 kJ/mol, or 26% of ωB97M-V's.", "its_parts_kJ_per_mol": {"ωB97M-V electronic energy": 40.4, "spin–orbit shift": 0.0, "PBE0-D3(BJ) zero-point energy": -5.6, "heating to 298 K": -2.4}, "PBE0-D3(BJ)_entropy_at_298_K_J_per_mol_K": 1, "ωB97M-V_Gibbs_energy_at_1_bar_kJ_per_mol": {"298 K": 32, "500 K": 32, "700 K": 32}, "D3(BJ)_dispersion's_part_of_PBE0's_value_kJ_per_mol": 1.5}, "barrier": {"path": "One step, in the reactant's spin, in which one molecule of the co-reactant binds to the centre, and passes a hydrogen to the leaving ligand's donor atom. No other mechanism was searched, and one may be faster. Any complex of the two reactants isn't calculated here. Where a Lewis acid meets a base such as NH3 or H2O, the barrier from their complex can be higher by 100 kJ/mol or more.", "search": "It's the lowest found in 16 tries with the learned potential OrbMol-v2, refined in PBE0-D3(BJ). It was followed downhill to both sides in PBE0-D3(BJ) too.", "check_against_measurements": "This kind of step is unchecked, as the check had no such case. A check on 9 measured activation energies (of β-hydride elimination from alkyls of B, Al and Ga, and of the decay of SiH4, Si2H6 and GeH4) missed its marks, as only 5 gave a saddle in PBE0. With ωB97M-V added for such saddles, 9 of the same cases give one, and ωB97M-V is off by a mean of 10 kJ/mol (6.3%), and most on Si2H6, whose saddle lies under its products. Its changes between like molecules are 83% off, and too few are clear for a verdict.", "from_the_separate_reactants_to_the_saddle_without_tunnelling": {"enthalpy_at_298_K_kJ_per_mol": {"ωB97M-V": 179.8, "PBE0-D3(BJ)": 168.9, "r²SCAN-D4": 171.8, "ωB97M(2)": 185.9, "CCSD(T)": 187.2}, "agreement": "The 5 values agree on its sign. They span 18 kJ/mol, or 10% of ωB97M-V's.", "its_parts_kJ_per_mol": {"ωB97M-V electronic energy": 181.1, "spin–orbit shift": 0.0, "PBE0-D3(BJ) zero-point energy": 2.5, "heating to 298 K": -3.8}, "PBE0-D3(BJ)_entropy_at_298_K_J_per_mol_K": -124, "ωB97M-V_Gibbs_energy_at_1_bar_kJ_per_mol": {"298 K": 217, "500 K": 243, "700 K": 269}, "D3(BJ)_dispersion's_part_of_PBE0's_value_kJ_per_mol": -7.9}, "saddle_in_PBE0-D3(BJ)": {"imaginary_wavenumber_cm⁻¹": 155, "breaking": [{"bond": "N–H", "length_Å": 1.055, "order": 0.71}, {"bond": "Ge–Ge", "length_Å": 3.11, "order": 0.31}], "forming": [{"bond": "Ge–H", "length_Å": 2.356, "order": 0.15}, {"bond": "Ge–N", "length_Å": 2.007, "order": 0.58}], "moving_hydrogen's_intrinsic_charge_e": 0.31, "centre's_intrinsic_charge_e": 0.54, "atoms_Å": "Ge 0.000 0.000 0.000; H -1.308 0.341 -0.676; H -0.143 -1.389 0.675; H 0.595 0.959 1.007; Ge 0.787 2.465 -1.725; H -0.317 3.170 -0.876; H 2.009 3.389 -1.450; H 0.382 2.897 -3.164; N 1.359 -0.689 -1.306; H 1.507 0.223 -1.814; H 2.215 -1.019 -0.865; H 1.003 -1.418 -1.922"}}, "rates": {"method": "Transition-state theory for this one path, with no tunnelling or recrossing, for a free precursor molecule in 100 Pa of the co-reactant. It's capped where the step or its reverse would outrun the collisions of hard spheres 5 Å across. Where the two bind by over about 90 kJ/mol, most of the precursor can be held as their complex, and reacts more slowly than this. It's the forward rate alone, in the high-pressure limit, so a small molecule at a reactor's pressure can be far slower, and a surface far faster. The rates aren't checked against measurements, and an error of 10 kJ/mol changes one 8-fold at 300 °C. The methods share their entropies, whose error can be tenfold too, and isn't in the spread.", "200 °C": {"log10_of_the_rate_per_s": {"ωB97M-V": -16.4, "PBE0-D3(BJ)": -15.2, "r²SCAN-D4": -15.6, "ωB97M(2)": -17.1, "CCSD(T)": -17.3}, "spread_across_methods_in_powers_of_ten": 2.0, "in_ωB97M-V": {"set_by": "the saddle", "ΔH_kJ_per_mol": 180, "log10_of_the_prefactor_of_exp(−ΔH/RT)_per_s": 3.4}}, "300 °C": {"log10_of_the_rate_per_s": {"ωB97M-V": -12.9, "PBE0-D3(BJ)": -11.9, "r²SCAN-D4": -12.2, "ωB97M(2)": -13.5, "CCSD(T)": -13.6}, "spread_across_methods_in_powers_of_ten": 1.7, "in_ωB97M-V": {"set_by": "the saddle", "ΔH_kJ_per_mol": 180, "log10_of_the_prefactor_of_exp(−ΔH/RT)_per_s": 3.5}}, "400 °C": {"log10_of_the_rate_per_s": {"ωB97M-V": -10.4, "PBE0-D3(BJ)": -9.6, "r²SCAN-D4": -9.8, "ωB97M(2)": -10.9, "CCSD(T)": -11.0}, "spread_across_methods_in_powers_of_ten": 1.4, "in_ωB97M-V": {"set_by": "the saddle", "ΔH_kJ_per_mol": 181, "log10_of_the_prefactor_of_exp(−ΔH/RT)_per_s": 3.6}}}, "species": [{"species": "Ge2H6", "name": "digermane", "formula": "H6Ge2", "spin": "singlet", "starts_relaxed": {"by the learned potential": 16, "by DFT, until clearly higher": 4}, "in_PBE0-D3(BJ)": {"bonds_to_the_centre": [{"ligand": "H", "count": 3, "distances_Å": {"Ge–H": 1.528}, "bond_order": 0.97, "relaxed_force_constant_N_per_m": 267, "ligand's_intrinsic_charge_e": -0.07}, {"ligand": "GeH3", "count": 1, "distances_Å": {"Ge–Ge": 2.407}, "bond_order": 1.0, "relaxed_force_constant_N_per_m": 157, "ligand's_intrinsic_charge_e": 0.0}], "angles_degrees": {"Ge–Ge–H": [110], "H–Ge–H": [109]}, "centre's_charge_e": {"intrinsic": 0.21, "Bader": 1.01}, "dipole_moment_D": 0.0, "highest_filled_level_eV": -8.16, "orbital_gap_eV": 7.85, "zero_point_energy_kJ_per_mol": 121.1, "entropy_at_298_K_J_per_mol_K": 299, "strongest_harmonic_infrared_bands_[cm⁻¹,km/mol]": [[359, 33], [755, 451], [893, 123], [2136, 152], [2154, 460]], "atoms_Å": "Ge 0.000 0.000 0.000; H 0.716 -0.755 -1.120; H -1.397 0.384 -0.487; H -0.142 -0.933 1.202; Ge 1.244 1.969 0.609; H 1.383 2.902 -0.593; H 2.642 1.585 1.092; H 0.530 2.723 1.731"}}, {"species": "NH3", "name": "ammonia", "formula": "H3N", "smiles": "N", "spin": "singlet"}, {"species": "GeH3(NH2)", "name": "aminogermane", "formula": "H5GeN", "spin": "singlet", "starts_relaxed": {"by the learned potential": 24, "by DFT, until clearly higher": 3}, "in_PBE0-D3(BJ)": {"bonds_to_the_centre": [{"ligand": "H", "count": 1, "distances_Å": {"Ge–H": 1.538}, "bond_order": 0.91, "relaxed_force_constant_N_per_m": 255, "ligand's_intrinsic_charge_e": -0.13}, {"ligand": "H", "count": 2, "distances_Å": {"Ge–H": 1.526}, "bond_order": 0.96, "relaxed_force_constant_N_per_m": 272, "ligand's_intrinsic_charge_e": -0.1}, {"ligand": "NH2", "count": 1, "distances_Å": {"Ge–N": 1.839}, "bond_order": 0.92, "relaxed_force_constant_N_per_m": 316, "ligand's_intrinsic_charge_e": -0.33}], "angles_degrees": {"H–Ge–H": [109, 111], "H–Ge–N": [107, 114]}, "centre's_charge_e": {"intrinsic": 0.65, "Bader": 1.6}, "dipole_moment_D": 1.08, "highest_filled_level_eV": -7.36, "orbital_gap_eV": 6.99, "zero_point_energy_kJ_per_mol": 128.3, "entropy_at_298_K_J_per_mol_K": 275, "strongest_harmonic_infrared_bands_[cm⁻¹,km/mol]": [[642, 102], [862, 77], [888, 120], [2097, 167], [2164, 211]], "atoms_Å": "Ge 0.000 0.000 0.000; H -0.265 -1.321 -0.742; H -1.312 0.769 0.130; H 0.593 -0.310 1.372; N 1.188 1.117 -0.851; H 0.873 1.419 -1.762; H 2.109 0.715 -0.960"}}, {"species": "GeH4", "name": "germane", "formula": "H4Ge", "smiles": "[GeH4]", "spin": "singlet"}], "run_times": ["search over shapes, conformers and spins, with the learned potential OrbMol-v2, 4 runs (4 to 8 atoms): 11 to 27 s each on 4 vCPUs (AMD EPYC).", "PBE0-D3(BJ) relaxations and vibrations, in the DFT code, 4 runs (4 to 8 atoms): 7 to 252 s each on 4 vCPUs (AMD EPYC).", "single points in four functionals, with PBE0's charges and bond orders, in the DFT code, 5 runs (4 to 12 atoms): 15 to 113 s each on 4 vCPUs (AMD EPYC).", "CCSD(T) in a triple-zeta basis, and MP2 in a quadruple-zeta one, in the DFT code, 2 runs (7 to 8 atoms): 5 to 24 s each on 8 vCPUs (AMD EPYC).", "CCSD(T) in a triple-zeta basis, and MP2 in a quadruple-zeta one, in the DFT code, 2 runs (4 to 5 atoms): 3 to 12 s each on 4 vCPUs (AMD EPYC).", "search for the saddle point, with the learned potential OrbMol-v2 (12 atoms): 147 s on 4 vCPUs (AMD EPYC).", "PBE0-D3(BJ) saddle search and vibrations, in the DFT code (12 atoms): 440 s on 4 vCPUs (AMD EPYC).", "CCSD(T) in a triple-zeta basis, and MP2 in a quadruple-zeta one, in the DFT code (12 atoms): 28 s on 16 vCPUs (AMD EPYC)."]}